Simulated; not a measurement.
{"formula": "Pb0.886Ge0.114Te", "space_group": "Fm-3m", "property": "random alloy", "of": {"alloy": "Pb1-xGexTe", "x": 0.114}, "method": {"name": "r²SCAN+rVV10 on a special quasirandom cell of 70 atoms, at 0 K and without the entropy of mixing; the gap is HSE06's without spin–orbit coupling, self-consistent on one k-point, plus what a dense mesh adds in the end members, and with degenerate band edges averaged", "program": "The DFT code, and icet 4.0 for the arrangement", "known_error": "In our tests on 56 compounds of Tl, Pb or Bi, HSE06 without spin–orbit coupling missed the measured gap by 0.5 eV on average, and was usually too wide."}, "notes": ["A point with no name holds a band edge of an end member, and in the alloy may lie on a valley's slope.", "The cell holds only 4 Ge atoms, so it is a rough stand-in for a random alloy, above all for the bowing.", "The distances are means over each shared site's 6 nearest atoms.", "The formation energy is relative to fcc Pb, diamond Ge and trigonal Te.", "Our list of phases has no other structure of this formula, so none was compared.", "Coordinates of k are in the reciprocal axes of the conventional cell."], "caution": "Some of these results are doubtful; see the notes after them.", "structure": {"cell": {"a": 6.454}, "sites": [[{"Pb": 0.886, "Ge": 0.114}, "4a", 0, 0, 0], ["Te", "4b", 0.5, 0.5, 0.5]], "relaxed_in": "r²SCAN+rVV10", "starting_structure": "one between the relaxed PbTe and GeTe, both begun in the structure of PbTe, which is a measured one from the Crystallography Open Database"}, "values": {"band_gap_eV": 1.21, "band_gap_with_spin_orbit_eV": null, "gap_type": "direct", "valence_top_at": "L", "conduction_bottom_at": "L", "gaps_to_the_conduction_edge_at_other_points_eV": {"near k = (0.47, 0.47, 0.33)": 1.4}, "bowing_at_this_x_eV": -1.45, "end_members_gaps_in_this_structure_eV": {"PbTe": 1.15, "GeTe": 0.42}, "mixing_energy_meV_per_atom": 10.9, "interaction_parameter_eV_per_shared_site": 0.216, "formation_energy_eV_per_atom": -0.425, "density_g_per_cm3": 7.89, "volume_Å3_per_atom": 33.6, "volume_above_vegards_law_percent": 1.2, "mean_nearest_neighbour_distances_Å": {"Pb–Te": 3.25, "Ge–Te": 3.12}}, "ground_state": {"method": "r²SCAN+rVV10", "program": "dft", "energy_above_hull_meV_per_atom": 17}, "notes_on_the_results": {"notes": ["The gap lies 0.1 eV above the line between the end members', which may come from a distortion that they weren't free to make, or from so small a cell's lack of the clusters that would narrow it. The bowing is in the same doubt.", "The gap with spin–orbit coupling has no value, since the coupling may have inverted r²SCAN+rVV10's bands, whose gap is 1.08 eV without it. Taken as it stands, the coupling's change of −0.67 eV would give 0.54 eV.", "By a learned potential, GeTe would distort in this structure and gain 23 meV per atom. Its energy and volume leave that out, while the alloy's cell was free to distort, so the mixing energy may be too low, and the departure from Vegard's law may be the distortion's.", "Among measured and predicted phases the hull is of PbTe (Fm-3m) and GeTe (R-3m), and lies 6 meV per atom below the end members in this structure, from which the mixing energy is taken.", "The structure is the supercell's average, in PbTe's symmetry, and the atoms lie up to 0.34 Å from its sites. A learned potential took the relaxation's first steps, and DFT finished it."]}, "run_times": {"this_property": ["r²SCAN+rVV10 single point, 7 runs (2 atoms): from 1 s (9×9×9 k-mesh) to 11 s (6×6×6 k-mesh, spin-polarised) on 4 vCPUs, summing to 41 s.", "r²SCAN+rVV10 relaxation, 2 runs (2 atoms): 10 s (5×5×5 k-mesh, 5 steps) and 10 s (7×7×7 k-mesh, 4 steps) on 4 vCPUs (Intel Xeon).", "r²SCAN+rVV10 relaxation (70 atoms, 2×2×2 k-mesh, 14 steps): 52 min on 16 vCPUs (Intel Xeon).", "r²SCAN+rVV10 single point with band energies, 10 runs (2 atoms): from 1 s (432 k-points, bands at 4 k-points) to 8 s (5×5×5 k-mesh, bands at 13 k-points) on 4 vCPUs, summing to 31 s.", "r²SCAN+rVV10 single point with band energies (70 atoms, 1 k-point, bands at 16 k-points): 7.2 min on 16 vCPUs (AMD EPYC).", "r²SCAN+rVV10+SOC single point with band energies, 4 runs (2 atoms): from 8 s (35 k-points, bands at 5 k-points) to 38 s (5×5×5 k-mesh, with a search for the band edges) on 4 vCPUs (Intel Xeon), summing to 72 s.", "r²SCAN+rVV10+SOC single point with band energies (70 atoms, 1 k-point, bands at 1 k-point): 30 min on 16 vCPUs (AMD EPYC).", "The learned potential PET-MAD, first guess at the structure, which DFT may not use (2 atoms): 9 s on 4 vCPUs (Intel Xeon).", "The learned potential PET-MAD, relaxations of the shaken end members, with the choice of their supercell (70 atoms): 26 s on 4 vCPUs (AMD EPYC).", "HSE06 single point with band energies, 4 runs (2 atoms, bands at 5 k-points): from 9 s (35 k-points) to 15 s (7×7×7 k-mesh) on 16 vCPUs, summing to 50 s.", "icet and the learned potential PET-MAD, search for a special quasirandom structure, and its relaxation to start DFT from (70 atoms): 66 s on 4 vCPUs (AMD EPYC).", "HSE06 single point with unfolded bands (70 atoms, 1 k-point, bands at 2 k-points): 9.4 min on 32 vCPUs (AMD EPYC).", "Together these used 29 vCPU-hours.", "Of these, the runs added for a random alloy's supercell used 29 vCPU-hours.", "Its runs, timed or not, include those on its pure end members."]}}